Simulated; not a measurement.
{"material": "amorphous SiO₂/largely crystalline HfO₂ with an oxide layer of 50% Dy and 50% V", "family": "dipole layers between amorphous silica and largely crystalline hafnia", "design": {"dopant": "Dy", "codopant": "V", "share": 50}, "added_cations_1e14_per_cm2": {"Dy": 3.63, "V": 3.63}, "method": "Learned potentials made this structure. NEP89 quenched the two films, and PET-MAD relaxed them, and then, with every mass set to 25 u, melted the middle of the stack at 5000 K, held it at 3200 K for 4.5 ps, cooled it to 1400 K in 9 ps and then to 100 K, and relaxed it. r²SCAN in our DFT code at 500 eV (PAW, Γ point, dipole correction) then relaxed it for up to 12 steps, towards 0.12 eV/Å. Atoms tagged 0 stayed where the potentials put them, and those tagged 2 moved as one body. The undoped stacks' and crystalline oxides' values were calculated beforehand in our DFT code, with the same PAW files. A threshold shift is the vacuum step of a blank, which is the same stack with a layer of HfO₂, less this stack's. The learned potential is poor for open 4f shells, so it melted Y in place of Dy, and only the DFT relaxation tells the two apart. There Dy is trivalent, with its 4f electrons held in the core, so their levels are left out of the gap.", "check_against_measurements": "This method missed its check: for six elements, differences between mean shifts were 0.32 V off, where 0.25 was allowed and predicting no change gives 0.44. That supports a large change's direction, and not its size. The other quantities are unchecked. Measured with Dy alone, in other stacks: about −0.25 V from a 1 nm cap, of which an unknown share reached the interface (Van Elshocht et al., Journal of Vacuum Science and Technology B 27, 209, 2009). No measured shift was compared for V.", "limits": "There is no silicon channel, gate metal or fixed charge, and the layer was put at the interface by hand. The potentials have no explicit long-range electrostatics. PET-MAD's energies favour large dipoles more than r²SCAN's do, so it probably exaggerates differences between layers. The slab's free faces can set its gap. The melt's height is fixed by an assumed volume for each oxide, which the added thickness mostly repeats.", "note": "This is one small glass. Its step scatters from glass to glass by 0.6 to 1.2 V, depending on the layer, so only the mean of many is a prediction. A state's shares are as our DFT code divides it among the atoms, and another division would give other shares.", "caution": "Some of these results are doubtful; see the notes after them.", "zero_of_the_shifts": "The blank only adds HfO₂ to HfO₂, which should shift nothing, yet its vacuum step lies 0.26 ± 0.05 V from that of the stack with no layer, for an unknown cause. So the zero of these shifts is unsure by about that much, and those from the blank were mostly more negative than the measured ones.", "threshold_shift_of_all_cells_V": {"mean": -0.297, "standard_error": 0.083, "cells": 126, "mean_from_the_stack_with_no_layer": -0.037}, "r2SCAN": {"vacuum_step_hafnia_less_silica_eV": -1.03, "slab_gap_eV": 2.006, "highest_filled_state_shares": {"O": 0.95, "Si": 0.0, "Hf": 0.05, "Dy": 0.0, "V": 0.0}, "lowest_empty_state_shares": {"O": 0.25, "Si": 0.0, "Hf": 0.02, "Dy": 0.01, "V": 0.72}, "threshold_shift_V": -1.356, "largest_force_left_eV_per_angstrom": 0.072, "dopants": {"Dy": {"effective_coordination_number": 5.27, "oxygen_bond_angstrom": 2.249, "share_of_its_oxygens_on_Si": 0.48, "share_of_its_oxygens_on_Hf": 0.33}, "V": {"effective_coordination_number": 3.94, "oxygen_bond_angstrom": 1.727, "share_of_its_oxygens_on_Si": 0.2, "share_of_its_oxygens_on_Hf": 0.33}}, "Si_O_Si_bridges": 42, "oxygens_on_one_Si": 12, "O_O_bonds": 0}, "structure_from_the_learned_potentials": {"cell_angstrom": [10.5, 10.5, 30.0], "elements": "O Si Si Si O O O Si O O O Si Si O Si O Si Si Si O Si O O Si O O O Si Si O O O O O Si O O Si O O Si O O O O Si O O Si O O O O Si O Si O O O Si Si O O Si O O O O O O O O Hf O O Hf O O O O Hf O O Hf Hf O Hf O O O Hf O Hf O O O O O Hf O Hf O O O Hf O O Hf O O Hf Hf O O Hf O O O O Hf Hf O O O O Hf O Hf O O Hf O O O Hf O O O Hf O Hf O O Hf O O O O O O Dy Dy V Dy O V O O O O O Dy O V O O O V", "tags": "111000111110010001101110010110011100010110000011001010110000011100100001212122111212211222111112212121112212111121222211221111222212112222221121111111111111111111111111", "positions_angstrom": [[4.711, 7.625, 12.954], [3.773, 4.969, 11.331], [6.781, 6.917, 9.28], [1.159, 3.825, 6.171], [6.919, 7.622, 6.187], [6.469, 1.469, 6.408], [9.959, 4.252, 10.108], [8.365, 4.427, 10.558], [9.579, 10.078, 13.126], [7.197, 0.998, 11.482], [3.425, 1.129, 10.993], [8.874, 3.632, 6.497], [10.361, 4.846, 8.672], [2.809, 2.029, 18.959], [3.841, 4.795, 5.975], [1.033, 4.197, 7.758], [7.846, 0.888, 7.086], [7.088, 1.514, 9.919], [4.344, 0.137, 10.082], [4.77, 3.497, 5.576], [5.37, 3.862, 13.681], [9.995, 0.713, 10.631], [5.62, 5.026, 14.838], [8.081, 8.376, 7.071], [1.217, 0.791, 8.408], [9.273, 8.27, 15.205], [1.856, 8.238, 7.589], [0.564, 0.286, 17.284], [0.585, 10.401, 9.677], [8.982, 2.022, 6.79], [10.392, 9.069, 9.041], [5.053, 4.63, 12.278], [5.537, 1.117, 9.652], [3.181, 10.427, 13.296], [2.26, 1.358, 7.305], [3.602, 4.779, 7.574], [3.718, 9.927, 8.799], [7.49, 1.658, 12.942], [2.317, 4.683, 5.383], [7.583, 3.048, 10.083], [2.364, 0.387, 11.988], [7.567, 8.204, 8.63], [1.594, 2.268, 6.157], [10.159, 4.002, 5.545], [4.715, 6.122, 5.654], [6.066, 3.047, 6.459], [6.183, 7.4, 10.681], [4.658, 9.345, 11.086], [0.318, 7.854, 8.064], [0.245, 6.421, 8.838], [1.645, 9.899, 10.855], [8.157, 9.908, 6.53], [1.126, 1.281, 12.576], [4.162, 3.597, 8.517], [8.445, 4.71, 12.128], [4.761, 7.654, 11.373], [7.372, 3.883, 5.935], [3.384, 2.216, 8.118], [7.768, 0.681, 8.671], [3.17, 9.232, 7.422], [5.41, 7.195, 6.663], [3.922, 3.994, 10.048], [7.68, 5.649, 9.713], [10.089, 0.844, 12.277], [5.585, 6.609, 8.178], [2.811, 0.039, 6.529], [2.43, 4.724, 12.219], [9.612, 7.793, 6.944], [8.996, 4.578, 7.819], [4.389, 8.449, 6.731], [5.712, 3.369, 8.031], [7.282, 9.546, 15.957], [4.225, 10.484, 24.189], [0.004, 6.803, 17.944], [5.697, 10.485, 22.804], [2.953, 0.23, 20.11], [2.932, 8.742, 24.561], [8.217, 6.984, 22.609], [4.81, 1.299, 20.035], [4.616, 1.511, 17.002], [8.458, 2.17, 17.702], [8.22, 3.484, 22.61], [1.492, 9.19, 20.793], [4.225, 3.485, 24.191], [6.809, 5.238, 23.095], [7.062, 8.768, 20.993], [3.665, 6.061, 20.692], [5.692, 6.986, 22.801], [0.126, 1.734, 24.612], [0.125, 8.736, 24.614], [4.533, 8.27, 18.577], [1.149, 4.172, 18.592], [1.962, 3.411, 20.174], [0.932, 3.488, 14.277], [8.835, 5.398, 19.867], [2.971, 10.486, 22.603], [5.373, 8.734, 24.617], [9.512, 0.644, 16.913], [9.477, 3.484, 24.192], [1.779, 5.29, 21.028], [1.558, 5.239, 23.09], [9.085, 3.845, 16.706], [5.914, 9.909, 18.162], [1.431, 1.597, 21.035], [1.562, 1.737, 23.088], [0.441, 6.988, 22.799], [2.851, 7.043, 19.194], [6.812, 1.735, 23.097], [8.311, 0.319, 19.336], [6.759, 3.024, 18.764], [7.804, 3.571, 20.478], [7.406, 6.911, 20.212], [5.697, 3.486, 22.804], [7.083, 1.762, 21.085], [1.561, 8.737, 23.087], [0.446, 10.486, 22.798], [0.123, 5.236, 24.614], [5.37, 5.236, 24.617], [9.765, 8.64, 19.695], [10.006, 10.407, 20.474], [9.475, 6.986, 24.191], [8.223, 10.479, 22.611], [6.646, 5.145, 21.028], [3.892, 4.215, 19.95], [0.589, 9.157, 17.162], [6.399, 0.032, 20.221], [2.969, 3.487, 22.607], [9.48, 10.483, 24.19], [8.183, 5.238, 24.565], [8.186, 1.737, 24.566], [1.173, 8.218, 18.89], [2.929, 5.241, 24.56], [7.004, 1.567, 16.443], [1.546, 1.127, 16.404], [6.81, 8.735, 23.094], [2.965, 6.995, 22.605], [0.444, 3.488, 22.799], [2.933, 1.738, 24.56], [4.222, 6.987, 24.189], [5.373, 1.735, 24.617], [4.673, 2.76, 18.578], [0.65, 0.431, 18.94], [8.183, 8.735, 24.567], [9.943, 4.945, 18.253], [4.298, 4.365, 17.16], [0.326, 5.834, 13.751], [4.784, 10.133, 15.435], [4.22, 2.861, 14.114], [2.825, 5.514, 15.086], [7.353, 8.388, 13.411], [5.323, 9.577, 13.405], [9.248, 4.227, 13.991], [1.691, 4.899, 13.836], [8.826, 8.671, 17.41], [9.111, 2.071, 12.896], [5.998, 0.198, 16.569], [4.551, 9.362, 20.315], [4.567, 7.04, 16.761], [6.827, 3.057, 13.482], [9.368, 2.95, 19.348], [3.75, 6.518, 10.791], [3.245, 1.291, 15.228], [5.314, 6.875, 19.815], [8.357, 9.309, 14.298], [7.437, 7.373, 18.34], [2.875, 9.478, 18.438], [7.111, 0.468, 13.923], [4.347, 5.543, 15.997]]}, "structure_after_r2SCAN": {"cell_angstrom": [10.5, 10.5, 30.0], "elements": "O Si Si Si O O O Si O O O Si Si O Si O Si Si Si O Si O O Si O O O Si Si O O O O O Si O O Si O O Si O O O O Si O O Si O O O O Si O Si O O O Si Si O O Si O O O O O O O O Hf O O Hf O O O O Hf O O Hf Hf O Hf O O O Hf O Hf O O O O O Hf O Hf O O O Hf O O Hf O O Hf Hf O O Hf O O O O Hf Hf O O O O Hf O Hf O O Hf O O O Hf O O O Hf O Hf O O Hf O O O O O O Dy Dy V Dy O V O O O O O Dy O V O O O V", "tags": "111000111110010001101110010110011100010110000011001010110000011100100001212122111212211222111112212121112212111121222211221111222212112222221121111111111111111111111111", "positions_angstrom": [[4.579, 7.555, 12.865], [3.762, 5.014, 11.249], [6.784, 6.918, 9.277], [1.159, 3.825, 6.171], [6.919, 7.622, 6.187], [6.469, 1.469, 6.408], [9.957, 4.257, 10.109], [8.363, 4.431, 10.569], [9.524, 10.012, 12.991], [7.261, 0.958, 11.4], [3.377, 1.138, 10.95], [8.874, 3.632, 6.497], [10.361, 4.846, 8.672], [2.851, 2.068, 18.68], [3.841, 4.795, 5.975], [1.033, 4.197, 7.758], [7.846, 0.888, 7.086], [7.085, 1.534, 9.888], [4.336, 0.158, 10.072], [4.77, 3.497, 5.576], [5.369, 3.894, 13.532], [10.002, 0.749, 10.582], [5.68, 5.054, 14.676], [8.081, 8.376, 7.071], [1.217, 0.791, 8.408], [9.215, 8.164, 15.006], [1.856, 8.238, 7.589], [0.577, 0.303, 16.981], [0.578, 10.403, 9.659], [8.982, 2.022, 6.79], [10.392, 9.069, 9.041], [5.076, 4.697, 12.15], [5.521, 1.154, 9.657], [3.189, 10.426, 13.235], [2.26, 1.358, 7.305], [3.602, 4.779, 7.574], [3.718, 9.927, 8.799], [7.46, 1.615, 12.866], [2.317, 4.683, 5.383], [7.572, 3.067, 10.057], [2.338, 0.373, 11.948], [7.567, 8.204, 8.63], [1.594, 2.268, 6.157], [10.159, 4.002, 5.545], [4.715, 6.122, 5.654], [6.066, 3.047, 6.459], [6.157, 7.418, 10.656], [4.643, 9.358, 11.069], [0.318, 7.854, 8.064], [0.245, 6.421, 8.838], [1.626, 9.875, 10.833], [8.157, 9.908, 6.53], [1.094, 1.235, 12.565], [4.162, 3.597, 8.517], [8.427, 4.67, 12.14], [4.71, 7.655, 11.29], [7.372, 3.883, 5.935], [3.384, 2.216, 8.118], [7.768, 0.681, 8.671], [3.17, 9.232, 7.422], [5.41, 7.195, 6.663], [3.876, 3.964, 10.033], [7.687, 5.663, 9.726], [10.06, 0.818, 12.23], [5.585, 6.609, 8.178], [2.811, 0.039, 6.529], [2.418, 4.801, 12.135], [9.612, 7.793, 6.944], [8.996, 4.578, 7.819], [4.389, 8.449, 6.731], [5.712, 3.369, 8.031], [7.25, 9.492, 15.745], [4.253, 10.514, 23.888], [0.035, 6.843, 17.655], [5.725, 10.515, 22.503], [2.988, 0.27, 19.828], [2.96, 8.772, 24.26], [8.245, 7.013, 22.308], [4.847, 1.342, 19.798], [4.707, 1.591, 16.78], [8.507, 2.159, 17.462], [8.248, 3.514, 22.309], [1.514, 9.237, 20.495], [4.253, 3.515, 23.89], [6.837, 5.267, 22.794], [7.091, 8.792, 20.691], [3.669, 6.1, 20.395], [5.72, 7.016, 22.5], [0.154, 1.764, 24.311], [0.153, 8.766, 24.313], [4.562, 8.321, 18.319], [1.2, 4.246, 18.255], [1.952, 3.446, 19.852], [1.006, 3.469, 14.173], [8.883, 5.429, 19.57], [3.0, 10.516, 22.302], [5.401, 8.763, 24.316], [9.52, 0.631, 16.613], [9.505, 3.514, 23.891], [1.784, 5.321, 20.721], [1.586, 5.269, 22.788], [9.118, 3.85, 16.397], [5.979, 9.952, 17.949], [1.414, 1.622, 20.726], [1.59, 1.767, 22.787], [0.469, 7.018, 22.498], [2.88, 7.093, 18.896], [6.84, 1.765, 22.796], [8.364, 0.372, 19.051], [6.825, 3.043, 18.493], [7.886, 3.61, 20.199], [7.425, 6.928, 19.923], [5.725, 3.516, 22.503], [7.137, 1.808, 20.795], [1.589, 8.767, 22.786], [0.474, 10.516, 22.497], [0.151, 5.266, 24.313], [5.398, 5.266, 24.316], [9.802, 8.674, 19.404], [10.071, 10.438, 20.206], [9.503, 7.015, 23.89], [8.251, 10.509, 22.31], [6.692, 5.149, 20.723], [3.896, 4.249, 19.683], [0.64, 9.182, 16.843], [6.448, 0.075, 19.972], [2.998, 3.517, 22.306], [9.508, 10.513, 23.889], [8.211, 5.267, 24.264], [8.214, 1.767, 24.265], [1.204, 8.263, 18.58], [2.958, 5.271, 24.259], [7.074, 1.56, 16.19], [1.527, 1.223, 16.151], [6.838, 8.765, 22.793], [2.993, 7.024, 22.304], [0.472, 3.517, 22.498], [2.961, 1.768, 24.259], [4.25, 7.017, 23.888], [5.401, 1.765, 24.316], [4.733, 2.822, 18.375], [0.673, 0.437, 18.634], [8.211, 8.764, 24.266], [9.977, 4.989, 17.946], [4.39, 4.461, 17.005], [0.317, 5.797, 13.721], [4.715, 10.11, 15.378], [4.149, 2.98, 13.968], [2.858, 5.56, 14.98], [7.283, 8.318, 13.22], [5.261, 9.463, 13.4], [9.322, 4.146, 13.993], [1.717, 4.914, 13.759], [8.86, 8.692, 17.17], [9.089, 2.022, 12.897], [6.026, 0.233, 16.37], [4.572, 9.407, 20.049], [4.68, 7.118, 16.507], [6.751, 2.992, 13.352], [9.456, 2.995, 19.055], [3.726, 6.535, 10.637], [3.281, 1.343, 15.071], [5.33, 6.91, 19.548], [8.292, 9.219, 14.121], [7.471, 7.371, 18.061], [2.918, 9.534, 18.152], [7.031, 0.403, 13.796], [4.416, 5.602, 15.809]]}, "notes_on_the_results": {"known_limit": "Where our DFT code holds a lanthanide's 4f shell in the core, it uses pslibrary's PAW files with an added f projector. That projector was set by agreement with VASP, so a repeat in VASP isn't wholly independent. "}, "run_times": ["melt and quench of 2 cells with the learned potential PET-MAD, 64 runs (168 atoms): 2,543 to 5,725 s each on 4 vCPUs (AMD EPYC, Intel Xeon).", "r²SCAN relaxation in our DFT code, 128 runs (168 atoms): 115 to 1,198 s each on 16 vCPUs (AMD EPYC, Intel Xeon).", "HSE06 single point in our DFT code, 4 runs (168 atoms): 693 to 1,513 s each on 16 vCPUs (AMD EPYC, Intel Xeon)."]}